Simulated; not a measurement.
{"formula": "SrCa5P4", "space_group": "C2/m", "property": "band gap under pressure", "method": {"name": "r²SCAN+rVV10, from cells of slightly less and more volume with the shape and atoms relaxed, at 0 K", "program": "dft", "known_error": "In our tests of r²SCAN on nine mostly stiff crystals without moments, the gap's dE/d ln V was on average 1.0 eV from the measured one and its dE/dP 7 meV per GPa, though a soft crystal's error per GPa can be many times that."}, "caution": "Some of these results are doubtful; see the notes after them.", "structure": {"cell": {"a": 16.436, "b": 4.583, "c": 7.246, "beta": 95.22}, "sites": [["Sr", "2a", 0, 0, 0], ["Ca", "2c", 0, 0, 0.5], ["Ca", "4i", 0.3286, 0, 0.0065], ["Ca", "4i", 0.341, 0, 0.5245], ["P", "4i", 0.1909, 0, 0.2435], ["P", "4i", 0.463, 0, 0.2608]], "relaxed_in": "r²SCAN+rVV10", "starting_structure": "a calculated one from the Alexandria database"}, "values": {"gap_slope_with_pressure_meV_per_GPa": -232, "gap_slope_with_log_volume_eV": 7.1, "least_direct_gap_slope_with_log_volume_eV": null, "hydrostatic_bulk_modulus_GPa": 30.6}, "ground_state": {"method": "r²SCAN+rVV10", "program": "dft", "energy_above_hull_meV_per_atom": 85, "band_gap_eV": 0.8, "magnetic_order": "none"}, "notes_on_the_results": {"notes": ["With 2% less and more volume (steps of 0.02 in ln V), and the shape and atoms relaxed, the pressure changes by +0.70 and −0.53 GPa, which is a bulk modulus of 30.6 GPa. Each 1% of volume changes a by 0.96%, b by −0.19% and c by 0.21%, and the angles too.", "The r²SCAN+rVV10 gap changes by −137 meV when squeezed and by +146 meV when stretched, so dE/d ln V is 7.10 eV and dE/dP is −231.9 meV per GPa.", "The least direct gap changes by −92 meV when squeezed and by +106 meV when stretched. Those make no single slope. The squeezed side alone gives a dE/d ln V of 4.62 eV and the stretched side 5.28, and neither counts as a result.", "The remaining notes are on the crystal's structure and ground state.", "At its size, the gap in r²SCAN+rVV10 is typically 20 to 40% too narrow, by our tests, and can be under half the real one."]}, "run_times": {"this_property": ["r²SCAN+rVV10 relaxation in a fixed cell, 9 runs (10 atoms, 162 k-points): from 9 s (3 steps) to 18 s (4 steps) on 16 vCPUs (AMD EPYC), summing to 1.9 min.", "r²SCAN+rVV10 single point with band energies, 3 runs (10 atoms, 120 k-points, bands at 52 k-points): 8 to 9 s each on 16 vCPUs (AMD EPYC), summing to 25 s.", "Together these used 38 vCPU-minutes."]}}